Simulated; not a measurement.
{"material": "amorphous SiO₂/largely crystalline HfO₂ with an oxide layer of 75% Ga and 25% Pr", "family": "dipole layers between amorphous silica and largely crystalline hafnia", "design": {"dopant": "Ga", "codopant": "Pr", "share": 25}, "added_cations_1e14_per_cm2": {"Ga": 5.44, "Pr": 1.81}, "method": "Learned potentials made this structure. NEP89 quenched the two films, and PET-MAD relaxed them, and then, with every mass set to 25 u, melted the middle of the stack at 5000 K, held it at 3200 K for 4.5 ps, cooled it to 1400 K in 9 ps and then to 100 K, and relaxed it. r²SCAN in our DFT code at 500 eV (PAW, Γ point, dipole correction) then relaxed it for up to 12 steps, towards 0.12 eV/Å. Atoms tagged 0 stayed where the potentials put them, and those tagged 2 moved as one body. The undoped stacks' and crystalline oxides' values were calculated beforehand in our DFT code, with the same PAW files. A threshold shift is the vacuum step of a blank, which is the same stack with a layer of HfO₂, less this stack's. The learned potential is poor for open 4f shells, so it melted La in place of Pr, and only the DFT relaxation tells the two apart. There Pr is trivalent, with its 4f electrons held in the core, so their levels are left out of the gap.", "check_against_measurements": "This method missed its check: for six elements, differences between mean shifts were 0.32 V off, where 0.25 was allowed and predicting no change gives 0.44. That supports a large change's direction, and not its size. The other quantities are unchecked. No measured shift was compared for Ga. No measured shift was compared for Pr.", "limits": "There is no silicon channel, gate metal or fixed charge, and the layer was put at the interface by hand. The potentials have no explicit long-range electrostatics. PET-MAD's energies favour large dipoles more than r²SCAN's do, so it probably exaggerates differences between layers. The slab's free faces can set its gap. The melt's height is fixed by an assumed volume for each oxide, which the added thickness mostly repeats.", "note": "This is one small glass. Its step scatters from glass to glass by 0.6 to 1.2 V, depending on the layer, so only the mean of many is a prediction. A state's shares are as our DFT code divides it among the atoms, and another division would give other shares.", "caution": "Some of these results are doubtful; see the notes after them.", "zero_of_the_shifts": "The blank only adds HfO₂ to HfO₂, which should shift nothing, yet its vacuum step lies 0.26 ± 0.05 V from that of the stack with no layer, for an unknown cause. So the zero of these shifts is unsure by about that much, and those from the blank were mostly more negative than the measured ones. This layer's mean shift is negative from the blank and positive from the stack with no layer, so the calculation doesn't show which way it moves a threshold.", "threshold_shift_of_all_cells_V": {"mean": -0.034, "standard_error": 0.068, "cells": 127, "mean_from_the_stack_with_no_layer": 0.227}, "r2SCAN": {"vacuum_step_hafnia_less_silica_eV": -1.411, "slab_gap_eV": 4.12, "highest_filled_state_shares": {"O": 0.94, "Si": 0.0, "Hf": 0.01, "Ga": 0.03, "Pr": 0.02}, "lowest_empty_state_shares": {"O": 0.57, "Si": 0.02, "Hf": 0.18, "Ga": 0.16, "Pr": 0.07}, "threshold_shift_V": 0.357, "largest_force_left_eV_per_angstrom": 0.079, "dopants": {"Ga": {"effective_coordination_number": 4.08, "oxygen_bond_angstrom": 1.881, "share_of_its_oxygens_on_Si": 0.16, "share_of_its_oxygens_on_Hf": 0.53}, "Pr": {"effective_coordination_number": 4.78, "oxygen_bond_angstrom": 2.35, "share_of_its_oxygens_on_Si": 0.36, "share_of_its_oxygens_on_Hf": 0.27}}, "Si_O_Si_bridges": 46, "oxygens_on_one_Si": 4, "O_O_bonds": 0}, "structure_from_the_learned_potentials": {"cell_angstrom": [10.5, 10.5, 29.0], "elements": "O Si O O O Si Si Si Si O O Si O O Si O O Si O O O Si O O O O O Si Si Si O O O O O Si O Si O Si O O O Si Si O O O Si Si O O Si O Si O O O O O O Si O O Si O O O O O O Si Hf O O Hf O Hf O Hf O O Hf O Hf O O O O O Hf Hf Hf O O Hf O O O Hf O Hf O Hf O O O O Hf Hf Hf Hf O Hf O O O Hf O O O O O Hf O Hf O O O O Hf O O O O Hf O O O O O Hf O O Ga O O Ga O O Pr O Pr O O O O Ga O O Ga O Ga Ga", "tags": "00010110100001111010110111100011010001011100000110011110100001100101011122221121112222111111222122112222111122111222211221212211111221112122221111111111111111111111", "positions_angstrom": [[9.705, 2.914, 5.378], [5.353, 4.503, 6.789], [2.316, 9.972, 5.903], [6.142, 3.639, 10.675], [0.91, 6.389, 7.719], [9.263, 6.203, 11.982], [6.762, 9.778, 10.867], [0.956, 6.766, 6.12], [1.631, 7.103, 11.686], [6.154, 0.969, 7.984], [7.594, 1.298, 5.816], [10.492, 2.656, 8.528], [0.578, 3.699, 7.433], [7.585, 8.677, 10.048], [4.914, 2.616, 11.059], [1.497, 7.285, 10.09], [2.244, 10.287, 10.52], [9.18, 1.547, 6.155], [5.378, 10.004, 10.107], [6.654, 5.392, 6.41], [1.079, 3.708, 11.806], [2.295, 10.08, 12.181], [1.204, 1.643, 8.906], [1.186, 0.539, 12.85], [0.578, 3.671, 18.092], [5.39, 1.634, 12.182], [9.131, 4.596, 12.115], [7.882, 5.614, 7.415], [3.874, 9.891, 6.44], [2.011, 6.292, 8.904], [0.253, 6.655, 12.461], [6.427, 6.235, 10.092], [5.508, 2.968, 6.272], [2.625, 5.862, 12.004], [10.183, 0.298, 5.805], [0.75, 9.684, 6.368], [4.953, 0.424, 5.737], [7.72, 7.149, 9.672], [9.308, 1.839, 7.753], [2.4, 4.439, 11.219], [10.197, 10.476, 10.311], [3.663, 3.537, 11.513], [0.666, 5.363, 5.296], [6.073, 1.426, 6.419], [3.725, 6.947, 6.602], [9.153, 5.271, 6.57], [5.13, 4.514, 8.41], [2.197, 4.845, 9.637], [10.025, 3.377, 11.48], [10.303, 4.247, 6.112], [4.221, 5.457, 6.144], [9.899, 3.336, 9.863], [1.047, 0.086, 9.399], [9.372, 7.011, 16.478], [6.311, 4.703, 9.51], [3.804, 10.355, 8.004], [9.529, 1.963, 12.082], [2.442, 7.147, 5.666], [4.506, 8.368, 6.365], [0.769, 9.697, 8.002], [0.193, 8.203, 5.902], [8.024, 8.706, 13.235], [0.695, 0.928, 18.057], [7.91, 7.113, 8.066], [4.909, 0.551, 8.953], [2.045, 8.464, 12.36], [7.689, 4.542, 8.636], [4.395, 1.875, 9.697], [3.37, 6.848, 8.198], [3.576, 10.175, 13.223], [9.039, 6.589, 10.435], [9.257, 0.457, 11.529], [0.815, 6.582, 23.265], [0.807, 2.58, 21.697], [0.815, 5.105, 21.881], [4.313, 1.328, 23.278], [2.618, 0.525, 16.032], [2.432, 10.301, 18.251], [2.564, 5.432, 23.697], [0.681, 2.354, 19.62], [4.371, 8.791, 18.007], [3.078, 7.512, 15.532], [6.062, 3.992, 22.171], [6.065, 0.18, 23.704], [0.811, 1.325, 23.277], [7.811, 10.359, 21.883], [5.999, 6.446, 19.811], [2.553, 3.707, 19.952], [2.595, 8.984, 19.944], [1.165, 9.202, 14.947], [6.079, 4.99, 18.338], [4.319, 2.292, 19.61], [7.813, 6.581, 23.268], [4.31, 7.829, 21.69], [0.813, 10.36, 21.876], [9.536, 5.249, 17.747], [2.562, 2.622, 23.652], [7.808, 2.582, 21.692], [4.433, 3.565, 18.045], [9.534, 10.258, 18.417], [6.065, 7.871, 23.645], [7.812, 1.33, 23.276], [4.314, 10.356, 21.888], [2.563, 3.99, 22.176], [9.518, 3.649, 20.09], [4.315, 0.9, 17.973], [2.531, 1.201, 19.72], [10.247, 4.712, 15.865], [6.063, 9.243, 22.173], [9.562, 9.246, 22.162], [6.063, 10.262, 18.4], [2.601, 4.834, 18.247], [9.15, 9.774, 12.685], [4.314, 6.576, 23.272], [2.557, 7.874, 23.642], [9.555, 2.626, 23.654], [7.809, 7.831, 21.683], [0.889, 7.521, 19.476], [9.675, 6.471, 19.536], [9.564, 5.436, 23.695], [4.312, 5.105, 21.882], [7.713, 8.833, 17.878], [9.563, 7.877, 23.632], [4.249, 7.504, 19.598], [4.31, 2.578, 21.692], [2.562, 9.242, 22.168], [7.8, 8.924, 14.805], [9.501, 1.145, 19.866], [1.101, 6.183, 17.751], [2.561, 6.377, 19.801], [7.832, 7.535, 19.581], [9.564, 0.182, 23.693], [6.063, 5.43, 23.696], [9.463, 8.98, 19.98], [7.816, 3.748, 17.98], [7.852, 2.436, 19.52], [2.558, 0.18, 23.696], [5.229, 2.137, 15.445], [7.812, 5.109, 21.88], [0.815, 7.831, 21.679], [6.06, 2.622, 23.646], [9.561, 3.994, 22.176], [6.084, 3.752, 20.008], [6.114, 9.008, 19.994], [3.126, 9.357, 14.945], [10.433, 1.748, 15.4], [7.719, 6.154, 18.121], [0.663, 3.168, 16.184], [4.243, 6.098, 17.931], [0.788, 8.952, 18.035], [0.819, 6.913, 15.319], [7.729, 0.564, 10.95], [5.798, 0.559, 14.088], [8.312, 7.126, 12.926], [6.188, 6.723, 16.215], [6.059, 1.209, 19.805], [6.65, 9.17, 12.406], [4.674, 7.677, 16.393], [7.802, 0.836, 18.009], [2.488, 3.498, 16.422], [0.955, 0.493, 14.698], [4.943, 9.374, 15.518], [7.715, 7.713, 16.26], [3.768, 2.117, 16.406]]}, "structure_after_r2SCAN": {"cell_angstrom": [10.5, 10.5, 29.0], "elements": "O Si O O O Si Si Si Si O O Si O O Si O O Si O O O Si O O O O O Si Si Si O O O O O Si O Si O Si O O O Si Si O O O Si Si O O Si O Si O O O O O O Si O O Si O O O O O O Si Hf O O Hf O Hf O Hf O O Hf O Hf O O O O O Hf Hf Hf O O Hf O O O Hf O Hf O Hf O O O O Hf Hf Hf Hf O Hf O O O Hf O O O O O Hf O Hf O O O O Hf O O O O Hf O O O O O Hf O O Ga O O Ga O O Pr O Pr O O O O Ga O O Ga O Ga Ga", "tags": "00010110100001111010110111100011010001011100000110011110100001100101011122221121112222111111222122112222111122111222211221212211111221112122221111111111111111111111", "positions_angstrom": [[9.705, 2.914, 5.378], [5.353, 4.503, 6.789], [2.316, 9.972, 5.903], [6.115, 3.659, 10.684], [0.91, 6.389, 7.719], [9.245, 6.255, 11.99], [6.745, 9.818, 10.818], [0.956, 6.766, 6.12], [1.633, 7.115, 11.68], [6.154, 0.969, 7.984], [7.594, 1.298, 5.816], [10.492, 2.656, 8.528], [0.578, 3.699, 7.433], [7.56, 8.704, 10.012], [4.902, 2.615, 11.049], [1.475, 7.277, 10.086], [2.243, 10.27, 10.453], [9.18, 1.547, 6.155], [5.343, 9.994, 10.09], [6.654, 5.392, 6.41], [1.051, 3.761, 11.808], [2.232, 10.115, 12.105], [1.204, 1.643, 8.906], [1.094, 0.589, 12.691], [0.199, 3.792, 17.827], [5.414, 1.596, 12.121], [9.102, 4.648, 12.099], [7.882, 5.614, 7.415], [3.874, 9.891, 6.44], [2.011, 6.292, 8.904], [0.249, 6.672, 12.47], [6.432, 6.24, 10.09], [5.508, 2.968, 6.272], [2.633, 5.881, 11.99], [10.183, 0.298, 5.805], [0.75, 9.684, 6.368], [4.953, 0.424, 5.737], [7.707, 7.174, 9.663], [9.308, 1.839, 7.753], [2.4, 4.449, 11.22], [10.175, 10.486, 10.281], [3.637, 3.511, 11.528], [0.666, 5.363, 5.296], [6.073, 1.426, 6.419], [3.725, 6.947, 6.602], [9.153, 5.271, 6.57], [5.13, 4.514, 8.41], [2.208, 4.845, 9.634], [10.001, 3.432, 11.456], [10.303, 4.247, 6.112], [4.221, 5.457, 6.144], [9.907, 3.386, 9.838], [1.03, 0.088, 9.378], [8.99, 7.121, 16.32], [6.31, 4.707, 9.511], [3.804, 10.355, 8.004], [9.485, 2.015, 12.021], [2.442, 7.147, 5.666], [4.506, 8.368, 6.365], [0.769, 9.697, 8.002], [0.193, 8.203, 5.902], [7.943, 8.789, 13.185], [0.259, 1.057, 17.804], [7.91, 7.113, 8.066], [4.909, 0.551, 8.953], [1.998, 8.502, 12.326], [7.689, 4.542, 8.636], [4.388, 1.882, 9.68], [3.37, 6.848, 8.198], [3.478, 10.255, 13.176], [9.029, 6.653, 10.451], [9.232, 0.504, 11.482], [0.366, 6.718, 23.007], [0.358, 2.715, 21.439], [0.366, 5.241, 21.623], [3.864, 1.464, 23.02], [2.266, 0.67, 15.814], [1.996, 10.433, 18.047], [2.116, 5.567, 23.439], [0.242, 2.48, 19.363], [3.858, 8.908, 17.825], [2.774, 7.642, 15.288], [5.614, 4.127, 21.913], [5.616, 0.315, 23.446], [0.362, 1.46, 23.019], [7.362, 10.494, 21.625], [5.557, 6.569, 19.534], [2.122, 3.834, 19.704], [2.132, 9.112, 19.726], [0.872, 9.323, 14.788], [5.667, 5.13, 18.047], [3.896, 2.419, 19.364], [7.365, 6.716, 23.01], [3.861, 7.964, 21.432], [0.364, 10.496, 21.618], [9.14, 5.354, 17.526], [2.113, 2.757, 23.394], [7.359, 2.717, 21.434], [3.999, 3.687, 17.788], [9.099, 10.384, 18.17], [5.617, 8.007, 23.387], [7.364, 1.465, 23.018], [3.865, 10.492, 21.63], [2.114, 4.125, 21.918], [9.075, 3.795, 19.801], [3.861, 1.024, 17.76], [2.084, 1.334, 19.498], [9.842, 4.846, 15.625], [5.614, 9.378, 21.915], [9.113, 9.381, 21.904], [5.599, 10.36, 18.116], [2.179, 4.94, 18.001], [9.088, 9.842, 12.662], [3.865, 6.711, 23.014], [2.108, 8.009, 23.384], [9.107, 2.761, 23.396], [7.36, 7.966, 21.425], [0.473, 7.65, 19.233], [9.275, 6.603, 19.305], [9.115, 5.572, 23.437], [3.864, 5.24, 21.624], [7.257, 8.92, 17.662], [9.115, 8.012, 23.374], [3.808, 7.617, 19.379], [3.861, 2.713, 21.434], [2.113, 9.378, 21.91], [7.567, 9.065, 14.718], [9.055, 1.282, 19.601], [0.719, 6.319, 17.501], [2.136, 6.485, 19.565], [7.408, 7.651, 19.354], [9.116, 0.317, 23.435], [5.614, 5.565, 23.438], [9.016, 9.113, 19.734], [7.371, 3.842, 17.69], [7.395, 2.554, 19.241], [2.11, 0.315, 23.438], [4.91, 2.206, 15.297], [7.364, 5.244, 21.622], [0.366, 7.966, 21.421], [5.611, 2.758, 23.388], [9.112, 4.129, 21.918], [5.648, 3.88, 19.74], [5.661, 9.135, 19.741], [2.865, 9.493, 14.849], [10.102, 1.88, 15.072], [7.335, 6.241, 17.935], [0.271, 3.31, 15.891], [3.81, 6.23, 17.656], [0.356, 9.077, 17.794], [0.48, 7.073, 15.188], [7.718, 0.595, 10.868], [5.662, 0.564, 14.078], [8.329, 7.209, 12.959], [5.822, 6.757, 16.056], [5.628, 1.327, 19.527], [6.585, 9.21, 12.341], [4.297, 7.712, 16.259], [7.36, 0.934, 17.739], [2.097, 3.638, 16.135], [0.692, 0.607, 14.512], [4.702, 9.494, 15.547], [7.33, 7.789, 16.1], [3.396, 2.274, 16.163]]}, "notes_on_the_results": {"known_limit": "Where our DFT code holds a lanthanide's 4f shell in the core, it uses pslibrary's PAW files with an added f projector. That projector was set by agreement with VASP, so a repeat in VASP isn't wholly independent. "}, "run_times": ["melt and quench of 2 cells with the learned potential PET-MAD, 64 runs (164 atoms): 2,189 to 5,315 s each on 4 vCPUs (AMD EPYC, Intel Xeon).", "r²SCAN relaxation in our DFT code, 127 runs (164 atoms): 112 to 1,288 s each on 16 vCPUs (AMD EPYC, Intel Xeon).", "HSE06 single point in our DFT code, 4 runs (164 atoms): 423 to 804 s each on 16 vCPUs (AMD EPYC, Intel Xeon).", "r²SCAN relaxation in our DFT code (164 atoms): 599 s on 16 vCPUs (AMD EPYC)."]}